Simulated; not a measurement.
{"formula": "Ca3Pd2Au2Ge4", "space_group": "Immm", "property": "orbital make-up of the electronic states", "method": {"name": "r²SCAN, with Löwdin's projections of the states", "program": "our DFT code", "known_error": "In our tests on 61 crystals, our DFT code and VASP agreed within 0.05 eV on a centre and 1 point on a share nine times in ten, but another choice of orbitals often changes a share by 10 to 60% of itself, and typically moves a centre by 0.1 eV, or by 0.3 for an early metal's d and 0.7 for a metal's p."}, "notes": ["Our DFT code projects the states on free atoms' orbitals, made orthogonal by Löwdin's method, and our own script averages over energy, so counts and shares are approximate.", "A shell's centre is the mean energy of the middle 80% of its filled states, over all its element's atoms, and its marks are the means around their 10% and 90% points. Its count includes its share of the bonds, so a formally empty shell has one too.", "Energies are from the Fermi level, and states are counted down to −12 eV, or −17 for Ge 4s and Ge 4p. A shell may have gaps between its marks, so its centre is a mean and needn't be a level. Weight in a distant band can pull a mark far out, and the centre too.", "Densities of states are of both spins, and are converged to about 5%, except beside narrow peaks and in dips. Those at the Fermi level are averaged over about 0.1 eV, so beside a steep edge they take in its tail.", "The rest of the states lies in shells that aren't named, such as most elements' outer s, or in no orbital, as between the atoms. Most metals' empty p shells aren't projected on, so their neighbours' counts and shares take in part of that weight.", "The empty d shell of Ca is projected on for the shares, and not for the counts.", "The d shell of Ca is wide enough to take in part of the neighbours' states, so its weight at the Fermi level can be too high.", "These states are calculated without spin–orbit coupling, which would split Au 5d."], "values": {"filled_shells": {"Pd 4d": {"electrons_per_atom": 9.3, "centre_eV": -3.68, "lower_mark_eV": -5.2, "upper_mark_eV": -2.1}, "Au 5d": {"electrons_per_atom": 9.7, "centre_eV": -5.27, "lower_mark_eV": -6.2, "upper_mark_eV": -4.0}, "Ge 4s": {"electrons_per_atom": 1.5, "centre_eV": -8.96, "lower_mark_eV": -10.7, "upper_mark_eV": -2.9}, "Ge 4p": {"electrons_per_atom": 3.4, "centre_eV": -3.08, "lower_mark_eV": -6.1, "upper_mark_eV": -0.5}}, "states_at_the_fermi_level_per_eV_per_atom": 0.48, "mean_states_per_eV_per_atom_in_ranges_from_the_fermi_level": {"−1.5 to 0 eV": 0.42, "−0.3 to 0 eV": 0.43, "0 to 0.3 eV": 0.46, "0 to 1.5 eV": 0.38}, "shares_at_the_fermi_level_percent": {"Ge 4p": 42, "Ca 3d": 24, "Pd 4d": 15, "Ge 4s": 3, "Au 5d": 3, "the rest": 13}, "states_at_the_fermi_level_per_eV_per_atom_of_its_element": {"Ca 3d": 0.41, "Pd 4d": 0.39, "Au 5d": 0.087, "Ge 4s": 0.044, "Ge 4p": 0.55}}, "structure": {"cell": {"a": 4.256, "b": 4.38, "c": 24.786}, "sites": [["Ca", "2a", 0, 0, 0], ["Ca", "4j", 0.5, 0, 0.3517], ["Pd", "4i", 0, 0, 0.2507], ["Au", "4j", 0.5, 0, 0.0977], ["Ge", "4i", 0, 0, 0.4512], ["Ge", "4j", 0.5, 0, 0.1991]], "relaxed_in": "r²SCAN", "starting_structure": "a calculated one from the Open Quantum Materials Database"}, "ground_state": {"method": "r²SCAN", "program": "our DFT code", "energy_above_hull_meV_per_atom": 31, "magnetic_order": "none"}, "notes_on_the_results": {"notes": ["Within 1.5 eV of the Fermi level the density of states, per eV and atom and averaged over about 0.1 eV, is highest (0.48) at −0.75 eV. Within 1.5 eV of the Fermi level it is lowest (0.25) at the upper end of that range."]}, "run_times": {"this_property": ["Our DFT code, r²SCAN single point with density of states, 2 runs (11 atoms, 9×9×9 k-mesh, 16×16×16 k-mesh for the density of states): 46 to 51 s each on 16 vCPUs (AMD EPYC).", "Of these, the runs added for the analysis of the shells (methods run: r²SCAN) used 14 vCPU-minutes.", "Of these, the runs added for the analysis of the Fermi level (methods run: r²SCAN) used 12 vCPU-minutes.", "A calculation may also rest on runs that weren't added for it."]}}